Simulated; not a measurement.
{"formula": "TaRu2Zn", "space_group": "P4/mmm", "property": "electric field gradients and quadrupole couplings", "method": {"name": "r²SCAN", "program": "dft", "known_error": "In our tests on 74 crystals, 83 quadrupole couplings of various elements lay typically 10% from the measured ones, and within 25% four times in five, though small ones can be far off."}, "notes": ["The gradients are for atoms at rest. Vzz is the tensor's principal value of largest size. A coupling is the size of eQVzz/h, for the isotope's tabulated quadrupole moment Q (Stone, IAEA, INDC(NDS)-0833, 2021).", "Spin–orbit coupling is left out, which can move the gradients at and beside Ta. In our tests it moved some heavy elements' by next to nothing, and Bi's in Bi₂Se₃ by over half."], "caution": "Some of these results are doubtful; see the notes after them.", "structure": {"cell": {"a": 3.125, "c": 5.944}, "sites": [["Ta", "1a", 0, 0, 0], ["Ru", "2h", 0.5, 0.5, 0.2563], ["Zn", "1b", 0, 0, 0.5]], "relaxed_in": "r²SCAN", "starting_structure": "a calculated one from the Open Quantum Materials Database"}, "values": {"sites": {"Ta": {"Vzz_1e21_V_per_m2": 6.04, "asymmetry": 0.0, "isotope": "181Ta", "quadrupole_coupling_size_MHz": 463, "highest_NQR_line_MHz": 99.2}, "Ru": {"Vzz_1e21_V_per_m2": -6.58, "asymmetry": 0.0, "isotope": "101Ru", "quadrupole_coupling_size_MHz": 73.1, "highest_NQR_line_MHz": 21.9}, "Zn": {"Vzz_1e21_V_per_m2": -0.23, "asymmetry": 0.0, "Vzz_axis": "along c", "isotope": "67Zn", "quadrupole_coupling_size_MHz": 0.692, "highest_NQR_line_MHz": 0.208}}}, "ground_state": {"method": "r²SCAN", "program": "dft", "energy_above_hull_meV_per_atom": 0, "magnetic_order": "none"}, "notes_on_the_results": {"notes": ["At Ta and Ru, a coarser mesh of k-points may change the gradient by up to a quarter, or by 0.04 × 10²¹ V/m² where it is small."]}, "run_times": {"this_property": ["r²SCAN single point with electric field gradients (4 atoms, 16,848 k-points): 16 s on 16 vCPUs (AMD EPYC).", "r²SCAN single point with electric field gradients (4 atoms, 6,776 k-points): 23 s on 4 vCPUs (AMD EPYC).", "Together these used 5.8 vCPU-minutes."]}}